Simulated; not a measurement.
{"material": "amorphous La₀.₆Si₀.₄O₁.₀₃N₀.₄₄ on GaN", "family": "amorphous insulators on GaN and silicon carbide", "design": {"channel": "GaN", "host": "La", "guest": "Si", "share": 0.4, "nitrogen": 0.3}, "what": "one periodic stack of amorphous La₀.₆Si₀.₄O₁.₀₃N₀.₄₄ and GaN(0001), with two interfaces", "formula": "Ga120La27H18N143O51Si18", "method": "Quenched from the melt with the learned potential PET-MAD, and partly relaxed in r²SCAN with the channel's inner planes held. The barriers use this stack's line-up, HSE06 edges for the channel, and dielectric-dependent PBE0 edges for the vibrating glass. The channel is two mirrored halves, whose backs are capped with hydrogen and face each other across a gap.", "check_against_measurements": {"summary": "Barriers for holes were compared with 18 photoemission values from three groups, mostly of simple oxides on GaN. A change of insulator within one group's values was 0.63 eV off, against 1.03 eV for predicting no change, but among the metal oxides alone it was hardly better than predicting no change. Barriers for electrons failed the same check (1.6 eV off, no better than no change), and oxynitrides, the interface's own dipole and the other properties are unchecked.", "properties": {"barrier for holes": {"bar": "missed, with an error in a change of 0.63 eV, where 0.5 was allowed and predicting no change gives 1.03", "least_change_taken_as_resolved": "0.65 eV"}}, "failed": {"barrier for electrons": "an error in a change of 1.63 eV, against a bar of 0.50 and 1.60 for predicting no change"}}, "known_limit": "Against 12 measured cases on GaN and SiC, ten of this method's conduction edges were within about 0.8 eV, as often high as low. MgO's was about 3 eV too low, and that of an oxide of Al and Ti 1.5 eV too high. So a change in the barrier for electrons between insulators was no better than predicting none.", "caveats": ["By our own rule, a cell is partly crystallised if its cations' strongest Bragg peak is over half a perfect crystal's. Glassy ones have 0.15 to 0.4 of it, and some lie between.", "The hybrid's gaps of these glasses can miss those of real films by about 2 eV either way. Silica's is 9.9 eV against a measured 8.9 (Afanas'ev and Stesmans, 2000), and MgO's barriers on GaN are 2.3 eV for holes and 0.1 for electrons, against a measured 1.2 and 2.8 (Supardan and colleagues, 2019)."], "against_photoemission": "This very pair wasn't compared. In the check's La₂O₃ on GaN, the barrier for holes is 0.97 eV below one group's measured value. Nitrogen moves the valence edge, and this design may miss by another amount.", "quench_ps": 13.8, "partly_crystallised": false, "strongest_bragg_peak_of_the_cations": 0.18, "barriers_ev": {"electrons": 2.003, "holes": -0.746}, "r2scan_gap_at_one_k_point_ev": 0.907, "largest_force_left_ev_angstrom": 0.091, "structure_from_learned_potential": {"lattice_angstrom": [[9.567, 5.524, 0.0], [-9.567, 5.524, 0.0], [0.0, 0.0, 47.632]], "sites_fractional": [["Ga", 0.9934, 0.5003, 0.588], ["Ga", 0.1664, 0.836, 0.5876], ["Ga", 0.0005, 0.9994, 0.5901], ["Ga", 0.1625, 0.335, 0.5883], ["Ga", 0.3372, 0.672, 0.5882], ["Ga", 0.3293, 0.1654, 0.5889], ["Ga", 0.5021, 0.5008, 0.5816], ["Ga", 0.6665, 0.8375, 0.5878], ["Ga", 0.5017, 0.0027, 0.587], ["Ga", 0.6662, 0.3316, 0.5904], ["Ga", 0.8368, 0.6662, 0.5886], ["Ga", 0.8363, 0.1716, 0.59], ["N", 0.1672, 0.6671, 0.5766], ["N", 0.3346, 0.0027, 0.5751], ["N", 0.1658, 0.1702, 0.5756], ["N", 0.3341, 0.5024, 0.5763], ["N", 0.5005, 0.8349, 0.5741], ["N", 0.4974, 0.331, 0.5759], ["N", 0.6689, 0.6702, 0.5761], ["N", 0.8349, 0.0032, 0.5766], ["N", 0.6691, 0.1679, 0.5756], ["N", 0.8287, 0.4982, 0.5739], ["N", 0.9993, 0.8327, 0.5746], ["N", 0.9991, 0.3362, 0.5746], ["Ga", 0.1661, 0.6665, 0.5345], ["Ga", 0.3335, 0.0002, 0.534], ["Ga", 0.1662, 0.1667, 0.5346], ["Ga", 0.3315, 0.5, 0.5336], ["Ga", 0.5002, 0.8338, 0.5336], ["Ga", 0.5001, 0.3307, 0.5338], ["Ga", 0.6694, 0.6691, 0.5336], ["Ga", 0.8346, 0.0016, 0.5349], ["Ga", 0.668, 0.1674, 0.5345], ["Ga", 0.8327, 0.4995, 0.534], ["Ga", 0.9998, 0.8334, 0.5341], ["Ga", 0.999, 0.3333, 0.5341], ["N", 0.0, 0.5, 0.5211], ["N", 0.1667, 0.8333, 0.5211], ["N", 0.0, 0.0, 0.5211], ["N", 0.1667, 0.3333, 0.5211], ["N", 0.3333, 0.6667, 0.5211], ["N", 0.3333, 0.1667, 0.5211], ["N", 0.5, 0.5, 0.5211], ["N", 0.6667, 0.8333, 0.5211], ["N", 0.5, 0.0, 0.5211], ["N", 0.6667, 0.3333, 0.5211], ["N", 0.8333, 0.6667, 0.5211], ["N", 0.8333, 0.1667, 0.5211], ["Ga", 0.0, 0.5, 0.48], ["Ga", 0.1667, 0.8333, 0.48], ["Ga", 0.0, 0.0, 0.48], ["Ga", 0.1667, 0.3333, 0.48], ["Ga", 0.3333, 0.6667, 0.48], ["Ga", 0.3333, 0.1667, 0.48], ["Ga", 0.5, 0.5, 0.48], ["Ga", 0.6667, 0.8333, 0.48], ["Ga", 0.5, 0.0, 0.48], ["Ga", 0.6667, 0.3333, 0.48], ["Ga", 0.8333, 0.6667, 0.48], ["Ga", 0.8333, 0.1667, 0.48], ["N", 0.1667, 0.6667, 0.4666], ["N", 0.3333, 1.0, 0.4666], ["N", 0.1667, 0.1667, 0.4666], ["N", 0.3333, 0.5, 0.4666], ["N", 0.5, 0.8333, 0.4666], ["N", 0.5, 0.3333, 0.4666], ["N", 0.6667, 0.6667, 0.4666], ["N", 0.8333, 1.0, 0.4666], ["N", 0.6667, 0.1667, 0.4666], ["N", 0.8333, 0.5, 0.4666], ["N", 0.0, 0.8333, 0.4666], ["N", 1.0, 0.3333, 0.4666], ["Ga", 0.1667, 0.6667, 0.4255], ["Ga", 0.3333, 1.0, 0.4255], ["Ga", 0.1667, 0.1667, 0.4255], ["Ga", 0.3333, 0.5, 0.4255], ["Ga", 0.5, 0.8333, 0.4255], ["Ga", 0.5, 0.3333, 0.4255], ["Ga", 0.6667, 0.6667, 0.4255], ["Ga", 0.8333, 1.0, 0.4255], ["Ga", 0.6667, 0.1667, 0.4255], ["Ga", 0.8333, 0.5, 0.4255], ["Ga", 0.0, 0.8333, 0.4255], ["Ga", 1.0, 0.3333, 0.4255], ["N", 0.0, 0.5, 0.412], ["N", 0.1667, 0.8333, 0.412], ["N", 0.0, 0.0, 0.412], ["N", 0.1667, 0.3333, 0.412], ["N", 0.3333, 0.6667, 0.412], ["N", 0.3333, 0.1667, 0.412], ["N", 0.5, 0.5, 0.412], ["N", 0.6667, 0.8333, 0.412], ["N", 0.5, 0.0, 0.412], ["N", 0.6667, 0.3333, 0.412], ["N", 0.8333, 0.6667, 0.412], ["N", 0.8333, 0.1667, 0.412], ["Ga", 0.0, 0.5, 0.3709], ["Ga", 0.1667, 0.8333, 0.3709], ["Ga", 0.0, 0.0, 0.3709], ["Ga", 0.1667, 0.3333, 0.3709], ["Ga", 0.3333, 0.6667, 0.3709], ["Ga", 0.3333, 0.1667, 0.3709], ["Ga", 0.5, 0.5, 0.3709], ["Ga", 0.6667, 0.8333, 0.3709], ["Ga", 0.5, 0.0, 0.3709], ["Ga", 0.6667, 0.3333, 0.3709], ["Ga", 0.8333, 0.6667, 0.3709], ["Ga", 0.8333, 0.1667, 0.3709], ["N", 0.1667, 0.6667, 0.3575], ["N", 0.3333, 1.0, 0.3575], ["N", 0.1667, 0.1667, 0.3575], ["N", 0.3333, 0.5, 0.3575], ["N", 0.5, 0.8333, 0.3575], ["N", 0.5, 0.3333, 0.3575], ["N", 0.6667, 0.6667, 0.3575], ["N", 0.8333, 1.0, 0.3575], ["N", 0.6667, 0.1667, 0.3575], ["N", 0.8333, 0.5, 0.3575], ["N", 0.0, 0.8333, 0.3575], ["N", 1.0, 0.3333, 0.3575], ["H", 0.3333, 1.0, 0.3361], ["H", 0.1667, 0.1667, 0.3361], ["H", 0.3333, 0.5, 0.3361], ["H", 0.5, 0.8333, 0.3361], ["H", 0.6667, 0.6667, 0.3361], ["H", 0.6667, 0.1667, 0.3361], ["H", 0.8333, 0.5, 0.3361], ["H", 0.0, 0.8333, 0.3361], ["H", 1.0, 0.3333, 0.3361], ["Ga", 0.999, 0.4976, 0.999], ["Ga", 0.1658, 0.8243, 0.0017], ["Ga", 0.0028, 0.9957, 0.9995], ["Ga", 0.1613, 0.3297, 0.0021], ["Ga", 0.3399, 0.6723, 0.997], ["Ga", 0.3223, 0.1535, 0.9971], ["Ga", 0.4975, 0.497, 0.0076], ["Ga", 0.6725, 0.8352, 0.0022], ["Ga", 0.4962, 0.0, 0.0033], ["Ga", 0.6585, 0.3278, 0.9996], ["Ga", 0.8346, 0.667, 0.9993], ["Ga", 0.8329, 0.1656, 0.0012], ["N", 0.1696, 0.6586, 0.0138], ["N", 0.3301, 0.9983, 0.0149], ["N", 0.1668, 0.1642, 0.013], ["N", 0.3316, 0.5006, 0.0124], ["N", 0.5043, 0.8353, 0.0133], ["N", 0.4905, 0.3252, 0.0128], ["N", 0.6652, 0.6642, 0.014], ["N", 0.8384, 0.0014, 0.014], ["N", 0.6661, 0.1673, 0.0139], ["N", 0.8272, 0.4962, 0.0117], ["N", 0.9981, 0.8281, 0.0147], ["N", 0.997, 0.3317, 0.015], ["Ga", 0.1669, 0.6653, 0.0543], ["Ga", 0.3321, 0.9999, 0.0552], ["Ga", 0.1669, 0.1654, 0.0543], ["Ga", 0.3312, 0.5009, 0.055], ["Ga", 0.4999, 0.8329, 0.0547], ["Ga", 0.4984, 0.3297, 0.0551], ["Ga", 0.6688, 0.668, 0.0557], ["Ga", 0.8354, 0.0012, 0.0549], ["Ga", 0.6675, 0.1672, 0.055], ["Ga", 0.8333, 0.5, 0.0538], ["Ga", 0.9999, 0.8329, 0.0549], ["Ga", 0.9992, 0.3336, 0.0552], ["N", 0.0, 0.5, 0.068], ["N", 0.1667, 0.8333, 0.068], ["N", 0.0, 0.0, 0.068], ["N", 0.1667, 0.3333, 0.068], ["N", 0.3333, 0.6667, 0.068], ["N", 0.3333, 0.1667, 0.068], ["N", 0.5, 0.5, 0.068], ["N", 0.6667, 0.8333, 0.068], ["N", 0.5, 0.0, 0.068], ["N", 0.6667, 0.3333, 0.068], ["N", 0.8333, 0.6667, 0.068], ["N", 0.8333, 0.1667, 0.068], ["Ga", 0.0, 0.5, 0.1091], ["Ga", 0.1667, 0.8333, 0.1091], ["Ga", 0.0, 0.0, 0.1091], ["Ga", 0.1667, 0.3333, 0.1091], ["Ga", 0.3333, 0.6667, 0.1091], ["Ga", 0.3333, 0.1667, 0.1091], ["Ga", 0.5, 0.5, 0.1091], ["Ga", 0.6667, 0.8333, 0.1091], ["Ga", 0.5, 0.0, 0.1091], ["Ga", 0.6667, 0.3333, 0.1091], ["Ga", 0.8333, 0.6667, 0.1091], ["Ga", 0.8333, 0.1667, 0.1091], ["N", 0.1667, 0.6667, 0.1225], ["N", 0.3333, 1.0, 0.1225], ["N", 0.1667, 0.1667, 0.1225], ["N", 0.3333, 0.5, 0.1225], ["N", 0.5, 0.8333, 0.1225], ["N", 0.5, 0.3333, 0.1225], ["N", 0.6667, 0.6667, 0.1225], ["N", 0.8333, 1.0, 0.1225], ["N", 0.6667, 0.1667, 0.1225], ["N", 0.8333, 0.5, 0.1225], ["N", 0.0, 0.8333, 0.1225], ["N", 1.0, 0.3333, 0.1225], ["Ga", 0.1667, 0.6667, 0.1636], ["Ga", 0.3333, 1.0, 0.1636], ["Ga", 0.1667, 0.1667, 0.1636], ["Ga", 0.3333, 0.5, 0.1636], ["Ga", 0.5, 0.8333, 0.1636], ["Ga", 0.5, 0.3333, 0.1636], ["Ga", 0.6667, 0.6667, 0.1636], ["Ga", 0.8333, 1.0, 0.1636], ["Ga", 0.6667, 0.1667, 0.1636], ["Ga", 0.8333, 0.5, 0.1636], ["Ga", 0.0, 0.8333, 0.1636], ["Ga", 1.0, 0.3333, 0.1636], ["N", 0.0, 0.5, 0.177], ["N", 0.1667, 0.8333, 0.177], ["N", 0.0, 0.0, 0.177], ["N", 0.1667, 0.3333, 0.177], ["N", 0.3333, 0.6667, 0.177], ["N", 0.3333, 0.1667, 0.177], ["N", 0.5, 0.5, 0.177], ["N", 0.6667, 0.8333, 0.177], ["N", 0.5, 0.0, 0.177], ["N", 0.6667, 0.3333, 0.177], ["N", 0.8333, 0.6667, 0.177], ["N", 0.8333, 0.1667, 0.177], ["Ga", 0.0, 0.5, 0.2181], ["Ga", 0.1667, 0.8333, 0.2181], ["Ga", 0.0, 0.0, 0.2181], ["Ga", 0.1667, 0.3333, 0.2181], ["Ga", 0.3333, 0.6667, 0.2181], ["Ga", 0.3333, 0.1667, 0.2181], ["Ga", 0.5, 0.5, 0.2181], ["Ga", 0.6667, 0.8333, 0.2181], ["Ga", 0.5, 0.0, 0.2181], ["Ga", 0.6667, 0.3333, 0.2181], ["Ga", 0.8333, 0.6667, 0.2181], ["Ga", 0.8333, 0.1667, 0.2181], ["N", 0.1667, 0.6667, 0.2315], ["N", 0.3333, 1.0, 0.2315], ["N", 0.1667, 0.1667, 0.2315], ["N", 0.3333, 0.5, 0.2315], ["N", 0.5, 0.8333, 0.2315], ["N", 0.5, 0.3333, 0.2315], ["N", 0.6667, 0.6667, 0.2315], ["N", 0.8333, 1.0, 0.2315], ["N", 0.6667, 0.1667, 0.2315], ["N", 0.8333, 0.5, 0.2315], ["N", 0.0, 0.8333, 0.2315], ["N", 1.0, 0.3333, 0.2315], ["H", 0.3333, 1.0, 0.253], ["H", 0.1667, 0.1667, 0.253], ["H", 0.3333, 0.5, 0.253], ["H", 0.5, 0.8333, 0.253], ["H", 0.6667, 0.6667, 0.253], ["H", 0.6667, 0.1667, 0.253], ["H", 0.8333, 0.5, 0.253], ["H", 0.0, 0.8333, 0.253], ["H", 1.0, 0.3333, 0.253], ["La", 0.8703, 0.9918, 0.8635], ["O", 0.9478, 0.235, 0.7899], ["Si", 0.1313, 0.3087, 0.7895], ["Si", 0.8636, 0.2733, 0.8155], ["O", 0.1916, 0.3342, 0.8216], ["O", 0.0388, 0.1544, 0.6765], ["La", 0.4854, 0.3088, 0.7348], ["La", 0.2244, 0.8589, 0.8718], ["La", 0.169, 0.6411, 0.7986], ["O", 0.493, 0.5251, 0.7618], ["O", 0.5361, 0.7002, 0.8669], ["O", 0.4033, 0.7964, 0.9009], ["O", 0.3032, 0.1398, 0.6279], ["N", 0.7942, 0.1418, 0.6908], ["Si", 0.8127, 0.4876, 0.6385], ["N", 0.0104, 0.9663, 0.9597], ["Si", 0.9952, 0.8361, 0.83], ["O", 0.6482, 0.9668, 0.8835], ["O", 0.5094, 0.872, 0.6726], ["O", 0.7242, 0.8754, 0.8187], ["O", 0.1842, 0.0084, 0.6732], ["O", 0.1502, 0.3661, 0.6267], ["O", 0.5143, 0.989, 0.6258], ["O", 0.8101, 0.6833, 0.9611], ["O", 0.115, 0.6194, 0.8796], ["O", 0.6798, 0.9545, 0.7561], ["Si", 0.1138, 0.181, 0.7351], ["N", 0.1412, 0.183, 0.7703], ["La", 0.5798, 0.5681, 0.9017], ["O", 0.5264, 0.4272, 0.6833], ["O", 0.1791, 0.8577, 0.627], ["Si", 0.8439, 0.8374, 0.9486], ["O", 0.096, 0.1688, 0.8752], ["Si", 0.6239, 0.293, 0.7938], ["O", 0.8244, 0.776, 0.7534], ["La", 0.5912, 0.928, 0.935], ["La", 0.6007, 0.1458, 0.8637], ["O", 0.7004, 0.5154, 0.7231], ["La", 0.6216, 0.1622, 0.6651], ["O", 0.5966, 0.2981, 0.9609], ["La", 0.3214, 0.2744, 0.8542], ["N", 0.2025, 0.4608, 0.7715], ["O", 0.3728, 0.1, 0.8556], ["La", 0.7537, 0.1727, 0.7381], ["N", 0.0057, 0.3163, 0.9157], ["La", 0.1843, 0.6583, 0.9324], ["N", 0.7547, 0.723, 0.6868], ["N", 0.822, 0.8412, 0.9131], ["O", 0.0227, 0.2656, 0.7252], ["La", 0.8382, 0.9396, 0.6607], ["N", 0.9908, 0.4694, 0.9599], ["O", 0.6449, 0.8427, 0.627], ["La", 0.0468, 0.3832, 0.8685], ["La", 0.7943, 0.399, 0.9253], ["La", 0.5525, 0.9236, 0.7998], ["N", 0.9587, 0.4456, 0.8226], ["La", 0.8901, 0.9682, 0.78], ["O", 0.5493, 0.1444, 0.7141], ["La", 0.1562, 0.2002, 0.9222], ["O", 0.7906, 0.3401, 0.8786], ["O", 0.5344, 0.1414, 0.9162], ["N", 0.1681, 0.8111, 0.9634], ["O", 0.8429, 0.18, 0.9619], ["N", 0.6696, 0.3374, 0.6293], ["La", 0.6302, 0.7326, 0.7278], ["La", 0.1332, 0.5351, 0.7264], ["La", 0.3778, 0.8914, 0.7267], ["O", 0.4438, 0.8746, 0.8477], ["O", 0.369, 0.7077, 0.6274], ["La", 0.829, 0.531, 0.8509], ["O", 0.8009, 0.499, 0.6732], ["Si", 0.1442, 0.9318, 0.9477], ["O", 0.4284, 0.667, 0.7963], ["O", 0.2569, 0.2583, 0.7163], ["N", 0.3053, 0.1088, 0.9545], ["Si", 0.376, 0.5759, 0.7659], ["O", 0.3847, 0.7034, 0.9591], ["N", 0.6836, 0.1919, 0.8096], ["O", 0.6956, 0.3259, 0.7614], ["O", 0.1297, 0.3155, 0.9638], ["O", 0.5753, 0.4794, 0.8601], ["N", 0.1801, 0.7416, 0.7001], ["Si", 0.6953, 0.5481, 0.6892], ["O", 0.9945, 0.0216, 0.7287], ["Si", 0.9258, 0.774, 0.8999], ["N", 0.0574, 0.6476, 0.7581], ["Si", 0.5032, 0.823, 0.8734], ["O", 0.4999, 0.0267, 0.9643], ["La", 0.2746, 0.2735, 0.6668], ["O", 0.8703, 0.2003, 0.6296], ["N", 0.8192, 0.5949, 0.9023], ["La", 0.8289, 0.5772, 0.7686], ["Si", 0.0036, 0.354, 0.64], ["O", 0.8351, 0.6356, 0.6263], ["N", 0.3839, 0.6749, 0.7378], ["O", 0.864, 0.1804, 0.843], ["O", 0.3524, 0.8841, 0.7797], ["La", 0.2438, 0.0155, 0.7863], ["La", 0.5973, 0.6189, 0.8192], ["O", 0.1314, 0.818, 0.8238], ["Si", 0.1617, 0.9885, 0.6395], ["N", 0.9697, 0.4846, 0.6283], ["La", 0.172, 0.6753, 0.6563], ["N", 0.0469, 0.399, 0.6749], ["O", 0.0396, 0.9931, 0.8199], ["Si", 0.9914, 0.3197, 0.9506], ["N", 0.0146, 0.9821, 0.6284], ["N", 0.6654, 0.4454, 0.8087], ["O", 0.4583, 0.2041, 0.7845], ["N", 0.9546, 0.8093, 0.8641], ["N", 0.0995, 0.8748, 0.9134], ["O", 0.7167, 0.8567, 0.9634], ["La", 0.0373, 0.8387, 0.7151], ["O", 0.359, 0.3643, 0.9006], ["Si", 0.5085, 0.8486, 0.6394], ["Si", 0.969, 0.2385, 0.6907], ["Si", 0.475, 0.1448, 0.9474], ["O", 0.865, 0.7229, 0.8114], ["O", 0.238, 0.9884, 0.7394]]}, "structure_after_r2scan": {"lattice_angstrom": [[9.567, 5.524, 0.0], [-9.567, 5.524, 0.0], [0.0, 0.0, 47.632]], "sites_fractional": [["Ga", 0.9941, 0.5022, 0.5885], ["Ga", 0.1667, 0.8378, 0.5881], ["Ga", 0.9994, 0.0001, 0.5903], ["Ga", 0.163, 0.3364, 0.5885], ["Ga", 0.3389, 0.6734, 0.5889], ["Ga", 0.3291, 0.1667, 0.5892], ["Ga", 0.5036, 0.5022, 0.5824], ["Ga", 0.6686, 0.8398, 0.5879], ["Ga", 0.5023, 0.0041, 0.5875], ["Ga", 0.6678, 0.3329, 0.5909], ["Ga", 0.8379, 0.6674, 0.5887], ["Ga", 0.8378, 0.174, 0.5905], ["N", 0.1691, 0.6694, 0.5767], ["N", 0.3354, 0.0042, 0.5751], ["N", 0.1661, 0.1717, 0.5755], ["N", 0.3357, 0.5041, 0.5762], ["N", 0.5015, 0.8362, 0.5741], ["N", 0.498, 0.332, 0.5759], ["N", 0.6699, 0.6717, 0.576], ["N", 0.8354, 0.0056, 0.5761], ["N", 0.67, 0.1687, 0.5756], ["N", 0.8298, 0.4996, 0.5738], ["N", 0.0001, 0.8337, 0.5744], ["N", 0.0001, 0.3383, 0.5745], ["Ga", 0.1663, 0.6668, 0.535], ["Ga", 0.3336, 0.0004, 0.5344], ["Ga", 0.1661, 0.1669, 0.5349], ["Ga", 0.3317, 0.5002, 0.5341], ["Ga", 0.5002, 0.834, 0.534], ["Ga", 0.5001, 0.3309, 0.5343], ["Ga", 0.6695, 0.6692, 0.534], ["Ga", 0.8348, 0.0022, 0.5351], ["Ga", 0.6682, 0.1675, 0.535], ["Ga", 0.8328, 0.4996, 0.5342], ["Ga", 1.0, 0.8335, 0.5344], ["Ga", 0.999, 0.3335, 0.5344], ["N", 0.0, 0.5, 0.5211], ["N", 0.1667, 0.8333, 0.5211], ["N", 0.0, 0.0, 0.5211], ["N", 0.1667, 0.3333, 0.5211], ["N", 0.3333, 0.6667, 0.5211], ["N", 0.3333, 0.1667, 0.5211], ["N", 0.5, 0.5, 0.5211], ["N", 0.6667, 0.8333, 0.5211], ["N", 0.5, 0.0, 0.5211], ["N", 0.6667, 0.3333, 0.5211], ["N", 0.8333, 0.6667, 0.5211], ["N", 0.8333, 0.1667, 0.5211], ["Ga", 0.0, 0.5, 0.48], ["Ga", 0.1667, 0.8333, 0.48], ["Ga", 0.0, 0.0, 0.48], ["Ga", 0.1667, 0.3333, 0.48], ["Ga", 0.3333, 0.6667, 0.48], ["Ga", 0.3333, 0.1667, 0.48], ["Ga", 0.5, 0.5, 0.48], ["Ga", 0.6667, 0.8333, 0.48], ["Ga", 0.5, 0.0, 0.48], ["Ga", 0.6667, 0.3333, 0.48], ["Ga", 0.8333, 0.6667, 0.48], ["Ga", 0.8333, 0.1667, 0.48], ["N", 0.1667, 0.6667, 0.4666], ["N", 0.3333, 1.0, 0.4666], ["N", 0.1667, 0.1667, 0.4666], ["N", 0.3333, 0.5, 0.4666], ["N", 0.5, 0.8333, 0.4666], ["N", 0.5, 0.3333, 0.4666], ["N", 0.6667, 0.6667, 0.4666], ["N", 0.8333, 1.0, 0.4666], ["N", 0.6667, 0.1667, 0.4666], ["N", 0.8333, 0.5, 0.4666], ["N", 0.0, 0.8333, 0.4666], ["N", 1.0, 0.3333, 0.4666], ["Ga", 0.1667, 0.6667, 0.4255], ["Ga", 0.3333, 1.0, 0.4255], ["Ga", 0.1667, 0.1667, 0.4255], ["Ga", 0.3333, 0.5, 0.4255], ["Ga", 0.5, 0.8333, 0.4255], ["Ga", 0.5, 0.3333, 0.4255], ["Ga", 0.6667, 0.6667, 0.4255], ["Ga", 0.8333, 1.0, 0.4255], ["Ga", 0.6667, 0.1667, 0.4255], ["Ga", 0.8333, 0.5, 0.4255], ["Ga", 0.0, 0.8333, 0.4255], ["Ga", 1.0, 0.3333, 0.4255], ["N", 0.0, 0.5, 0.412], ["N", 0.1667, 0.8333, 0.412], ["N", 0.0, 0.0, 0.412], ["N", 0.1667, 0.3333, 0.412], ["N", 0.3333, 0.6667, 0.412], ["N", 0.3333, 0.1667, 0.412], ["N", 0.5, 0.5, 0.412], ["N", 0.6667, 0.8333, 0.412], ["N", 0.5, 0.0, 0.412], ["N", 0.6667, 0.3333, 0.412], ["N", 0.8333, 0.6667, 0.412], ["N", 0.8333, 0.1667, 0.412], ["Ga", 0.0, 0.5, 0.3709], ["Ga", 0.1667, 0.8333, 0.3709], ["Ga", 0.0, 0.0, 0.3709], ["Ga", 0.1667, 0.3333, 0.3709], ["Ga", 0.3333, 0.6667, 0.3709], ["Ga", 0.3333, 0.1667, 0.3709], ["Ga", 0.5, 0.5, 0.3709], ["Ga", 0.6667, 0.8333, 0.3709], ["Ga", 0.5, 0.0, 0.3709], ["Ga", 0.6667, 0.3333, 0.3709], ["Ga", 0.8333, 0.6667, 0.3709], ["Ga", 0.8333, 0.1667, 0.3709], ["N", 0.1667, 0.6667, 0.3575], ["N", 0.3333, 1.0, 0.3575], ["N", 0.1667, 0.1667, 0.3575], ["N", 0.3333, 0.5, 0.3575], ["N", 0.5, 0.8333, 0.3575], ["N", 0.5, 0.3333, 0.3575], ["N", 0.6667, 0.6667, 0.3575], ["N", 0.8333, 1.0, 0.3575], ["N", 0.6667, 0.1667, 0.3575], ["N", 0.8333, 0.5, 0.3575], ["N", 0.0, 0.8333, 0.3575], ["N", 1.0, 0.3333, 0.3575], ["H", 0.3333, 1.0, 0.3361], ["H", 0.1667, 0.1667, 0.3361], ["H", 0.3333, 0.5, 0.3361], ["H", 0.5, 0.8333, 0.3361], ["H", 0.6667, 0.6667, 0.3361], ["H", 0.6667, 0.1667, 0.3361], ["H", 0.8333, 0.5, 0.3361], ["H", 0.0, 0.8333, 0.3361], ["H", 1.0, 0.3333, 0.3361], ["Ga", 0.001, 0.4984, 0.9978], ["Ga", 0.1668, 0.8246, 0.0006], ["Ga", 0.0037, 0.9963, 0.9998], ["Ga", 0.1607, 0.3282, 0.0012], ["Ga", 0.337, 0.6636, 0.999], ["Ga", 0.3252, 0.1546, 0.9965], ["Ga", 0.4969, 0.4973, 0.0067], ["Ga", 0.6702, 0.8357, 0.0009], ["Ga", 0.4971, 0.9979, 0.0012], ["Ga", 0.66, 0.3275, 0.9997], ["Ga", 0.8347, 0.6691, 0.999], ["Ga", 0.8333, 0.1663, 0.0031], ["N", 0.1685, 0.659, 0.0139], ["N", 0.3325, 0.9984, 0.0142], ["N", 0.1685, 0.1644, 0.013], ["N", 0.3293, 0.4938, 0.0142], ["N", 0.5029, 0.8339, 0.0133], ["N", 0.4922, 0.3264, 0.0127], ["N", 0.6647, 0.6653, 0.0137], ["N", 0.8379, 0.0001, 0.0144], ["N", 0.6646, 0.1659, 0.0143], ["N", 0.8288, 0.4976, 0.0113], ["N", 0.9992, 0.828, 0.0147], ["N", 0.9989, 0.3334, 0.0151], ["Ga", 0.1664, 0.6654, 0.0541], ["Ga", 0.3328, 0.9999, 0.0544], ["Ga", 0.1674, 0.166, 0.054], ["Ga", 0.3309, 0.4995, 0.0552], ["Ga", 0.5001, 0.8336, 0.0543], ["Ga", 0.4982, 0.3299, 0.0546], ["Ga", 0.6685, 0.6682, 0.0551], ["Ga", 0.835, 0.0004, 0.0548], ["Ga", 0.6663, 0.1665, 0.0548], ["Ga", 0.8336, 0.5002, 0.0533], ["Ga", 0.0002, 0.8328, 0.0546], ["Ga", 0.0001, 0.3344, 0.055], ["N", 0.0, 0.5, 0.068], ["N", 0.1667, 0.8333, 0.068], ["N", 0.0, 0.0, 0.068], ["N", 0.1667, 0.3333, 0.068], ["N", 0.3333, 0.6667, 0.068], ["N", 0.3333, 0.1667, 0.068], ["N", 0.5, 0.5, 0.068], ["N", 0.6667, 0.8333, 0.068], ["N", 0.5, 0.0, 0.068], ["N", 0.6667, 0.3333, 0.068], ["N", 0.8333, 0.6667, 0.068], ["N", 0.8333, 0.1667, 0.068], ["Ga", 0.0, 0.5, 0.1091], ["Ga", 0.1667, 0.8333, 0.1091], ["Ga", 0.0, 0.0, 0.1091], ["Ga", 0.1667, 0.3333, 0.1091], ["Ga", 0.3333, 0.6667, 0.1091], ["Ga", 0.3333, 0.1667, 0.1091], ["Ga", 0.5, 0.5, 0.1091], ["Ga", 0.6667, 0.8333, 0.1091], ["Ga", 0.5, 0.0, 0.1091], ["Ga", 0.6667, 0.3333, 0.1091], ["Ga", 0.8333, 0.6667, 0.1091], ["Ga", 0.8333, 0.1667, 0.1091], ["N", 0.1667, 0.6667, 0.1225], ["N", 0.3333, 1.0, 0.1225], ["N", 0.1667, 0.1667, 0.1225], ["N", 0.3333, 0.5, 0.1225], ["N", 0.5, 0.8333, 0.1225], ["N", 0.5, 0.3333, 0.1225], ["N", 0.6667, 0.6667, 0.1225], ["N", 0.8333, 1.0, 0.1225], ["N", 0.6667, 0.1667, 0.1225], ["N", 0.8333, 0.5, 0.1225], ["N", 0.0, 0.8333, 0.1225], ["N", 1.0, 0.3333, 0.1225], ["Ga", 0.1667, 0.6667, 0.1636], ["Ga", 0.3333, 1.0, 0.1636], ["Ga", 0.1667, 0.1667, 0.1636], ["Ga", 0.3333, 0.5, 0.1636], ["Ga", 0.5, 0.8333, 0.1636], ["Ga", 0.5, 0.3333, 0.1636], ["Ga", 0.6667, 0.6667, 0.1636], ["Ga", 0.8333, 1.0, 0.1636], ["Ga", 0.6667, 0.1667, 0.1636], ["Ga", 0.8333, 0.5, 0.1636], ["Ga", 0.0, 0.8333, 0.1636], ["Ga", 1.0, 0.3333, 0.1636], ["N", 0.0, 0.5, 0.177], ["N", 0.1667, 0.8333, 0.177], ["N", 0.0, 0.0, 0.177], ["N", 0.1667, 0.3333, 0.177], ["N", 0.3333, 0.6667, 0.177], ["N", 0.3333, 0.1667, 0.177], ["N", 0.5, 0.5, 0.177], ["N", 0.6667, 0.8333, 0.177], ["N", 0.5, 0.0, 0.177], ["N", 0.6667, 0.3333, 0.177], ["N", 0.8333, 0.6667, 0.177], ["N", 0.8333, 0.1667, 0.177], ["Ga", 0.0, 0.5, 0.2181], ["Ga", 0.1667, 0.8333, 0.2181], ["Ga", 0.0, 0.0, 0.2181], ["Ga", 0.1667, 0.3333, 0.2181], ["Ga", 0.3333, 0.6667, 0.2181], ["Ga", 0.3333, 0.1667, 0.2181], ["Ga", 0.5, 0.5, 0.2181], ["Ga", 0.6667, 0.8333, 0.2181], ["Ga", 0.5, 0.0, 0.2181], ["Ga", 0.6667, 0.3333, 0.2181], ["Ga", 0.8333, 0.6667, 0.2181], ["Ga", 0.8333, 0.1667, 0.2181], ["N", 0.1667, 0.6667, 0.2315], ["N", 0.3333, 1.0, 0.2315], ["N", 0.1667, 0.1667, 0.2315], ["N", 0.3333, 0.5, 0.2315], ["N", 0.5, 0.8333, 0.2315], ["N", 0.5, 0.3333, 0.2315], ["N", 0.6667, 0.6667, 0.2315], ["N", 0.8333, 1.0, 0.2315], ["N", 0.6667, 0.1667, 0.2315], ["N", 0.8333, 0.5, 0.2315], ["N", 0.0, 0.8333, 0.2315], ["N", 1.0, 0.3333, 0.2315], ["H", 0.3333, 1.0, 0.253], ["H", 0.1667, 0.1667, 0.253], ["H", 0.3333, 0.5, 0.253], ["H", 0.5, 0.8333, 0.253], ["H", 0.6667, 0.6667, 0.253], ["H", 0.6667, 0.1667, 0.253], ["H", 0.8333, 0.5, 0.253], ["H", 0.0, 0.8333, 0.253], ["H", 1.0, 0.3333, 0.253], ["La", 0.879, 0.0081, 0.8599], ["O", 0.9512, 0.2522, 0.7898], ["Si", 0.1337, 0.321, 0.7891], ["Si", 0.8691, 0.2917, 0.8157], ["O", 0.1949, 0.346, 0.8211], ["O", 0.0419, 0.1656, 0.6761], ["La", 0.4836, 0.3139, 0.7353], ["La", 0.2268, 0.8731, 0.8719], ["La", 0.1694, 0.651, 0.7983], ["O", 0.4982, 0.5391, 0.7634], ["O", 0.5624, 0.733, 0.8642], ["O", 0.456, 0.8115, 0.9063], ["O", 0.299, 0.1432, 0.6278], ["N", 0.7981, 0.1526, 0.6915], ["Si", 0.8138, 0.4896, 0.6388], ["N", 0.0155, 0.9708, 0.9606], ["Si", 0.0012, 0.8484, 0.8295], ["O", 0.671, 0.9995, 0.8806], ["O", 0.5243, 0.8783, 0.6725], ["O", 0.7305, 0.8928, 0.8168], ["O", 0.1754, 0.0094, 0.6729], ["O", 0.1539, 0.3731, 0.6264], ["O", 0.5141, 0.9899, 0.626], ["O", 0.8118, 0.6906, 0.9609], ["O", 0.1424, 0.6324, 0.885], ["O", 0.6763, 0.9683, 0.7564], ["Si", 0.1162, 0.1913, 0.7348], ["N", 0.1422, 0.1942, 0.7699], ["La", 0.569, 0.5907, 0.9011], ["O", 0.526, 0.4329, 0.6818], ["O", 0.1786, 0.8628, 0.627], ["Si", 0.8487, 0.847, 0.9487], ["O", 0.0999, 0.1838, 0.8741], ["Si", 0.6253, 0.3061, 0.7944], ["O", 0.8259, 0.7868, 0.7532], ["La", 0.6833, 0.0121, 0.9304], ["La", 0.606, 0.169, 0.8636], ["O", 0.6951, 0.5223, 0.7227], ["La", 0.6238, 0.1652, 0.6665], ["O", 0.6039, 0.2993, 0.9615], ["La", 0.326, 0.2929, 0.8538], ["N", 0.2058, 0.4733, 0.7712], ["O", 0.375, 0.1148, 0.8574], ["La", 0.7594, 0.1886, 0.7395], ["N", 0.9726, 0.2814, 0.9157], ["La", 0.2213, 0.6713, 0.9339], ["N", 0.7541, 0.7274, 0.686], ["N", 0.8335, 0.8712, 0.9135], ["O", 0.0265, 0.2767, 0.7251], ["La", 0.8415, 0.9462, 0.6628], ["N", 0.9976, 0.4733, 0.9586], ["O", 0.6529, 0.8505, 0.6266], ["La", 0.0454, 0.3953, 0.8703], ["La", 0.8047, 0.4384, 0.9261], ["La", 0.5544, 0.9379, 0.8015], ["N", 0.9626, 0.4638, 0.8238], ["La", 0.892, 0.9822, 0.7785], ["O", 0.5534, 0.1566, 0.7143], ["La", 0.152, 0.1973, 0.9206], ["O", 0.7964, 0.3646, 0.8803], ["O", 0.5463, 0.1537, 0.9159], ["N", 0.1711, 0.8146, 0.9624], ["O", 0.8408, 0.1842, 0.9644], ["N", 0.6723, 0.3385, 0.6293], ["La", 0.6302, 0.7378, 0.7273], ["La", 0.1372, 0.5459, 0.7266], ["La", 0.3864, 0.9029, 0.7281], ["O", 0.4454, 0.8916, 0.8518], ["O", 0.3761, 0.7098, 0.6278], ["La", 0.8228, 0.546, 0.8508], ["O", 0.8003, 0.5021, 0.6734], ["Si", 0.1503, 0.9394, 0.9476], ["O", 0.4284, 0.6811, 0.7966], ["O", 0.2598, 0.2708, 0.7161], ["N", 0.3146, 0.1126, 0.9548], ["Si", 0.3794, 0.5884, 0.7664], ["O", 0.3702, 0.6525, 0.9625], ["N", 0.6888, 0.2075, 0.8097], ["O", 0.6943, 0.3385, 0.7617], ["O", 0.1227, 0.3089, 0.9631], ["O", 0.567, 0.4921, 0.8604], ["N", 0.1887, 0.7535, 0.6994], ["Si", 0.6935, 0.5524, 0.6887], ["O", 0.9988, 0.0317, 0.7275], ["Si", 0.9314, 0.7984, 0.8993], ["N", 0.0575, 0.6573, 0.7575], ["Si", 0.5244, 0.8478, 0.8751], ["O", 0.5128, 0.0256, 0.9623], ["La", 0.2777, 0.2838, 0.6671], ["O", 0.8755, 0.2064, 0.6293], ["N", 0.8188, 0.6213, 0.902], ["La", 0.8285, 0.5887, 0.7688], ["Si", 0.0078, 0.3607, 0.6401], ["O", 0.8342, 0.6358, 0.6261], ["N", 0.3885, 0.6848, 0.7376], ["O", 0.871, 0.2005, 0.8431], ["O", 0.3564, 0.8971, 0.7801], ["La", 0.2452, 0.0272, 0.7861], ["La", 0.5987, 0.6334, 0.818], ["O", 0.1382, 0.8308, 0.8241], ["Si", 0.1574, 0.9923, 0.6395], ["N", 0.9715, 0.4894, 0.6284], ["La", 0.1774, 0.6827, 0.657], ["N", 0.0512, 0.408, 0.6747], ["O", 0.0424, 0.0038, 0.8188], ["Si", 0.9863, 0.3179, 0.95], ["N", 0.0089, 0.9818, 0.6281], ["N", 0.6653, 0.4573, 0.8095], ["O", 0.459, 0.2169, 0.7856], ["N", 0.9642, 0.826, 0.8637], ["N", 0.1052, 0.9, 0.9128], ["O", 0.721, 0.8676, 0.9629], ["La", 0.0435, 0.8456, 0.7156], ["O", 0.3494, 0.3875, 0.9008], ["Si", 0.5156, 0.8527, 0.6395], ["Si", 0.9726, 0.2489, 0.6908], ["Si", 0.4844, 0.146, 0.9473], ["O", 0.8699, 0.7335, 0.8115], ["O", 0.2467, 0.0043, 0.739]]}, "definitions": "The barrier for holes is the channel's valence edge less the insulator's, and that for electrons is the insulator's conduction edge less the channel's. By our own rule, the glass's valence edge passes over one filled level for every 20 anions, which in oxides usually puts it 0.2 to 0.7 eV under the highest, and with nitrogen can put it further. Its conduction edge passes over up to as many empty levels that are spread over fewer than ten atoms.", "run_times": ["r²SCAN and HSE06 on the channel's crystal (4 atoms): 11 s on 16 vCPUs (Intel Xeon).", "melt, quench and vibrations of the glass with PET-MAD, 6 runs (99 atoms): 1,996 to 2,167 s each on 4 vCPUs (AMD EPYC).", "r²SCAN relaxation of the glass in the DFT code, 6 runs (99 atoms): 148 to 774 s each on 16 vCPUs (AMD EPYC, Intel Xeon).", "levels of the glass in the DFT code, once with HSE06 and twice with dielectric-dependent PBE0, 6 runs (99 atoms): 191 to 621 s each on 16 vCPUs (AMD EPYC, Intel Xeon).", "melt and quench of the insulator on the channel with PET-MAD, 10 runs (287 atoms): 774 to 1,277 s each on 16 vCPUs (Intel Xeon).", "r²SCAN relaxation of the stack in the DFT code, 10 runs (377 atoms): 603 to 2,594 s each on 16 vCPUs (AMD EPYC, Intel Xeon)."]}